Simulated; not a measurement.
{"formula": "Cs3CaMg2Cl9", "space_group": "P-3m1", "property": "spin–orbit splittings at the band edges", "method": {"name": "r²SCAN with spin–orbit coupling", "program": "dft", "known_error": "In our tests on 11 semiconductors with no atom heavier than tellurium, r²SCAN's split-off energies were typically 5% under the measured ones (in Carrier and Wei, arXiv:cond-mat/0403409), while its gaps are usually too narrow, and its spin splittings have had only one test against measurement (Sakano et al., arXiv:1205.3005)."}, "notes": ["The bands, and so the gap, were made self-consistent with spin–orbit coupling, with no atom moved.", "The crystal has an inversion, which with time reversal keeps every level twofold, so no band's spins are split.", "The remaining notes are on the crystal's structure and ground state.", "The gap of a halide in r²SCAN+rVV10 is typically 25 to 35% too narrow, by our tests."], "values": {"r²SCAN_gap_without_the_coupling_eV": 5.82, "r²SCAN_gap_with_the_coupling_eV": 5.79, "valence_top_at": "A", "conduction_bottom_at": "Γ", "valence_split_off_energy_eV": 0.065, "valence_spin_splitting_meV": 0, "valence_spin_splitting_coefficient_α_eV_Å": 0, "conduction_spin_splitting_meV": 0, "conduction_spin_splitting_coefficient_α_eV_Å": 0}, "structure": {"cell": {"a": 7.268, "c": 8.917}, "sites": [["Cs", "1a", 0, 0, 0], ["Cs", "2d", "1/3", "2/3", 0.3321], ["Ca", "1b", 0, 0, 0.5], ["Mg", "2d", "1/3", "2/3", 0.8411], ["Cl", "3e", 0.5, 0, 0], ["Cl", "6i", 0.1732, 0.8268, 0.6764]], "relaxed_in": "r²SCAN+rVV10", "starting_structure": "a calculated one from the Alexandria database"}, "ground_state": {"method": "r²SCAN+rVV10", "program": "dft", "energy_above_hull_meV_per_atom": 6, "magnetic_order": "none"}, "notes_on_the_results": {"notes": ["Without the coupling, the valence edge at A has three levels within 1.0 meV. With it, the second pair of levels there lies under 1 meV lower than the first, and the third 66 meV lower. That fits one threefold level which the crystal field has split, with a split-off energy of 65 meV, though the levels' orbitals weren't examined.", "Without the coupling, the conduction edge isn't a threefold level that lies clear of the other bands, so it gets no split-off energy."]}, "run_times": {"this_property": ["r²SCAN single point, 2 runs (15 atoms): 9 s (36 k-points) and 24 s (5×5×5 k-mesh) on 4 vCPUs (Intel Xeon).", "r²SCAN single point with band energies, 2 runs (15 atoms, 36 k-points): 8 s (bands at 6 k-points) and 19 s (bands at 25 k-points) on 4 vCPUs (Intel Xeon).", "r²SCAN+SOC single point with band energies (15 atoms, 36 k-points, with a search for the band edges over many further k-points): 20 s on 16 vCPUs (Intel Xeon).", "Together these used 9.3 vCPU-minutes."]}}